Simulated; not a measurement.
{"formula": "Sc6WO12", "space_group": "R-3", "property": "point defect", "of": {"defect": "interstitial O"}, "method": {"name": "HSE06 supercell at one k-point, with the atoms held where r²SCAN left them after a search in PBEsol, and corrected for its size", "program": "VASP 6.6.1, with our DFT code for the band gap and the permittivities, and pydefect 0.10.1 for the correction", "known_error": "This sort of defect wasn't checked systematically, but donors' levels deeper than 0.1 eV were 0.3 eV from measured ones on average, and anion vacancies' 0.5 eV."}, "notes": ["Charges from +2 to −2 were calculated, in a supercell of 114 atoms whose images lie 11.1 Å apart. There, at one mean-value k-point, away from Γ, VASP relaxed 16 defect structures with PBEsol, and then, with r²SCAN, the best at each charge that the defect held. A relaxation stops, often at its first step in the second functional, once it is predicted to gain under 4 meV more in the first or 8 meV in the second, and that gain is counted. One that runs out of steps may have up to 50 meV left. The size correction (after Kumagai and Oba) uses a static permittivity of 23 to 34 by axis.", "Each charge's spin was chosen in PBEsol, at a k-point that splits degenerate levels, so a higher one may be the true one. Only its likeliest places were calculated, so a lower one may have been missed. Only the nearest neighbours are listed, so longer bonds may be left out.", "The remaining notes are on the crystal's structure and ground state.", "In a wide-gap oxide of Ti, V, Nb, Ta, Mo or W, the gap in r²SCAN is typically 0 to 15% below the measured edge of absorption, by our tests."], "caution": "Some of these results are doubtful; see the notes after them.", "values": {"host_band_gap_eV": 4.66, "stable_charges": [2, 1, 0, -2], "transition_levels": [{"charges": "+2/+1", "above_valence_band_eV": 0.18, "below_conduction_band_eV": 4.48}, {"charges": "+1/0", "above_valence_band_eV": 0.96, "below_conduction_band_eV": 3.7}, {"charges": "0/-2", "above_valence_band_eV": 2.14, "below_conduction_band_eV": 2.52}]}, "structure": {"cell": {"a": 9.242, "c": 8.728}, "sites": [["Sc", "18f", 0.0331, 0.2498, 0.639], ["W", "3a", 0, 0, 0], ["O", "18f", 0.0243, 0.1848, 0.8796], ["O", "18f", 0.0242, 0.2169, 0.3945]], "relaxed_in": "r²SCAN", "starting_structure": "a calculated one from the Materials Cloud three-dimensional crystals database, as copied in the data set Massive Atomic Diversity"}, "ground_state": {"method": "r²SCAN", "program": "our DFT code", "energy_above_hull_meV_per_atom": 0, "magnetic_order": "none"}, "notes_on_the_results": {"notes": ["VASP then ran HSE06 on five of the defect's structures and on the perfect cell, with the atoms held. Those are the states that were stable in r²SCAN or might become so, and the hybrid hasn't tested any other charge. The valence-band top is the perfect cell's highest level, moved by r²SCAN's step from its k-point to the true top, and the gap of 4.7 eV is HSE06's by our DFT code. These values leave out spin–orbit coupling, which narrows the ground state's gap by 0.07 eV.", "As the Fermi level rises through the gap, the defect's charge goes from +2 to +1, then 0, then −2. (+2/+1) lies 0.18 eV above the valence-band top and 4.48 eV below the conduction-band bottom. (+1/0) lies 0.96 eV above the valence-band top and 3.70 eV below the conduction-band bottom. (0/−2) lies 2.14 eV above the valence-band top and 2.52 eV below the conduction-band bottom. It takes more than one electron at once (negative U), and there the charge −1 lies 0.97 eV higher.", "Counting from the valence-band top, the study from r²SCAN's energies, in the same gap, has (+2/+1) at 0.53 eV; (+1/0) at 1.12 eV; (0/−2) at 1.98 eV.", "At a charge of −2, it has 1 W at 1.97 Å, 3 Sc at 2.14 Å and 3 O at 2.33 Å. At a charge of 0, it has 1 O at 1.47 Å. At a charge of +1, with one unpaired electron and 79% of the atoms' spin on three O, it has 1 O at 1.42 Å. At a charge of +2, it has 1 O at 1.40 Å.", "At a charge of +2, HSE06 leaves a force of 2.2 eV/Å, net of any in the perfect cell, on an atom, so that state might gain up to some tenths of an eV by relaxing.", "That near the valence-band top, and at so high a charge, (+2/+1) may not lie in the gap at all, given the error of the correction for the cell's size.", "In the study in r²SCAN, the last hole at a charge of +2 is bound hardly more deeply, if at all, than one that traps itself in the perfect crystal, which gains 0.60 eV with its self-interaction avoided. So it may belong or pass to the host, and that charge may not be stable. In such a compound of W, HSE06's gap may be too wide as well as too narrow, and the levels' depths err with it."]}, "run_times": {"this_property": ["Our DFT code, HSE06 single point with band energies (19 atoms, 3×3×3 k-mesh, bands at 6 k-points): 71 s on 16 vCPUs (AMD EPYC).", "Our DFT code, r²SCAN single point with band energies (19 atoms, 100 k-points, bands at 4 k-points): 12 s on 4 vCPUs (AMD EPYC).", "Our DFT code, r²SCAN DFPT Γ-point phonons, permittivity and Born charges with their ground state (19 atoms, 54 k-points, further k-points of its own for the field's response): 31 s on 16 vCPUs (AMD EPYC).", "pydefect, finite-size charge corrections, 19 runs: 2 to 5 s each on 4 vCPUs (AMD EPYC), summing to 60 s.", "Its runs, timed or not, include those on the perfect crystal, and the semilocal search for the defect's structures."]}}